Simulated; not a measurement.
{"formula": "Cu4GeS4", "space_group": "P2_1/c", "property": "Bader charges", "method": {"name": "r²SCAN, with Bader's analysis of the density", "program": "our DFT code", "known_error": "In our tests on over 100 crystals, our DFT code's and VASP's mean charges of an element differed by 0.01 e in the median, and by about 0.3 e at most, in perchlorates, where our DFT code's match a calculation with all the electrons."}, "notes": ["Sites are numbered by element in the order of the structure's list, and are given only where an element's atoms differ by 0.05 e or more.", "A Bader charge is not an oxidation state: in a salt it's usually smaller, and in an alloy it also counts how the atoms share the space.", "Our own script averages the atoms' charges, and gives any maximum of the density on a bond between two like atoms of a non-metal or metalloid to those atoms.", "The remaining notes are on the crystal's structure and ground state.", "r²SCAN puts Cu's and Ag's filled d levels too high, so such a compound's gap is typically 0.6 to 1.1 eV too narrow, and can close."], "values": {"mean_charges_e": {"Cu": 0.51, "Ge": 1.31, "S": -0.83}, "charges_of_unlike_sites_e": {"Cu1": 0.55, "Cu2": 0.51, "Cu3": 0.54, "Cu4": 0.51, "Cu5": 0.55, "Cu6": 0.45, "Cu7": 0.45, "Cu8": 0.48}, "mean_basin_volumes_Å3": {"Cu": 13.3, "Ge": 13.8, "S": 22.3}}, "structure": {"cell": {"a": 9.756, "b": 13.091, "c": 9.962, "beta": 100.54}, "sites": [["Cu", "4e", 0.0667, 0.1591, 0.0687], ["Cu", "4e", 0.1668, 0.1371, 0.4253], ["Cu", "4e", 0.1817, 0.6564, 0.1787], ["Cu", "4e", 0.2347, 0.5889, 0.4955], ["Cu", "4e", 0.3011, 0.1581, 0.8187], ["Cu", "4e", 0.3402, 0.6825, 0.7208], ["Cu", "4e", 0.3867, 0.0469, 0.5295], ["Cu", "4e", 0.417, 0.6859, 0.9877], ["Ge", "4e", 0.0514, 0.5871, 0.8081], ["Ge", "4e", 0.4389, 0.0873, 0.1828], ["S", "4e", 0.0036, 0.0772, 0.2524], ["S", "4e", 0.1061, 0.6743, 0.6258], ["S", "4e", 0.127, 0.1751, 0.6334], ["S", "4e", 0.2339, 0.5844, 0.9891], ["S", "4e", 0.2576, 0.0825, 0.0093], ["S", "4e", 0.3688, 0.6701, 0.3626], ["S", "4e", 0.3813, 0.1746, 0.3652], ["S", "4e", 0.4868, 0.0711, 0.7474]], "relaxed_in": "r²SCAN", "starting_structure": "a calculated one from the Materials Project"}, "ground_state": {"method": "r²SCAN", "program": "our DFT code", "energy_above_hull_meV_per_atom": 55, "magnetic_order": "none"}, "run_times": {"this_property": ["Our DFT code, r²SCAN single point with Bader charges (72 atoms, 36 k-points): 94 s on 16 vCPUs (AMD EPYC)."]}}